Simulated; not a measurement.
{"formula": "Pd3Se", "space_group": "Immm", "property": "electric field gradients and quadrupole couplings", "method": {"name": "r²SCAN", "program": "dft", "known_error": "In our tests on 74 crystals, 83 quadrupole couplings of various elements lay typically 10% from the measured ones, and within 25% four times in five, though small ones can be far off."}, "notes": ["The gradients are for atoms at rest. Vzz is the tensor's principal value of largest size. A site's number counts its element's sites in the structure's order."], "caution": "Some of these results are doubtful; see the notes after them.", "structure": {"cell": {"a": 3.201, "b": 4.404, "c": 8.944}, "sites": [["Pd", "2a", 0, 0, 0], ["Pd", "4j", 0.5, 0, 0.2789], ["Se", "2c", 0.5, 0.5, 0]], "relaxed_in": "r²SCAN", "starting_structure": "a calculated one from the Alexandria database"}, "values": {"sites": {"Pd1": {"Vzz_1e21_V_per_m2": null}, "Pd2": {"Vzz_1e21_V_per_m2": null}, "Se": {"Vzz_1e21_V_per_m2": 1.09, "asymmetry": 0.49, "Vzz_axis": "along b"}}}, "ground_state": {"method": "r²SCAN", "program": "dft", "energy_above_hull_meV_per_atom": 117, "magnetic_order": "none"}, "notes_on_the_results": {"notes": ["In 10²¹ V/m², Vzz comes out as −5.25 (asymmetry 0.32) at Pd1 and −4.05 (asymmetry 0.97) at Pd2. That isn't given as a value, since it's what is left of large parts that cancel, on which our codes have disagreed.", "At Se, a coarser mesh of k-points changes the gradient by 11%.", "By Löwdin's projections, Se's p orbital along the axis of Vzz holds 1.41 electrons, and the two across it 1.37 each on average. These counts move charge from anions to cations, so they compare only between sites with like neighbours, and to about 0.03 electron. In our tests an imbalance of under 0.2 electron followed the gradient poorly.", "Where the asymmetry is near 1, Vzz's sign and axis say little.", "The remaining notes are on the crystal's structure and ground state.", "Another structure of this formula, one built by analogy with a form of Pd₃S, in space group Cmcm, lies 97 meV per atom below the crystal."]}, "run_times": {"this_property": ["r²SCAN single point with electric field gradients, 2 runs (4 atoms): 14 s (6,561 k-points) and 21 s (16,464 k-points) on 16 vCPUs (AMD EPYC).", "r²SCAN single point (4 atoms, 3,456 k-points): 53 s on 4 vCPUs (AMD EPYC).", "Together these used 13 vCPU-minutes."]}}